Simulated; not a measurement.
{"formula": "C22H42N4NiO6", "space_group": "P-1", "property": "band gap", "method": {"name": "HSE06, without phonons or spin–orbit coupling", "program": "dft", "known_error": "In our tests on 44 magnetic insulators of 3d metals, HSE06 missed the measured gap, mostly an edge of absorption, by 0.7 eV on average, and was usually too wide."}, "notes": ["The least direct gap is taken within one spin.", "Excitations within a partly filled d shell can absorb light far below this gap.", "Coordinates of k are in the reciprocal axes of the conventional cell.", "The remaining notes are on the crystal's structure and ground state.", "r²SCAN+rVV10 can choose the wrong magnetic order, or give one to a crystal that really has none."], "caution": "The crystal's structure or ground state is in some doubt; see the notes after the results.", "structure": {"cell": {"a": 7.107, "b": 9.167, "c": 10.127, "alpha": 107.31, "beta": 98.51, "gamma": 109.13}, "sites": [["N", "2i", 0.0307, 0.8213, 0.8331], ["N", "2i", 0.0805, 0.9145, 0.1614], ["H", "2i", 0.0592, 0.18, 0.8574], ["H", "2i", 0.0033, 0.623, 0.9766], ["H", "2i", 0.0692, 0.9747, 0.378], ["H", "2i", 0.108, 0.2777, 0.2027], ["H", "2i", 0.0926, 0.8377, 0.5073], ["H", "2i", 0.1095, 0.6683, 0.2543], ["H", "2i", 0.1693, 0.7177, 0.592], ["H", "2i", 0.167, 0.452, 0.6012], ["H", "2i", 0.2019, 0.4485, 0.4328], ["H", "2i", 0.2103, 0.9948, 0.7638], ["H", "2i", 0.1994, 0.6678, 0.786], ["H", "2i", 0.2536, 0.627, -0.0001], ["H", "2i", 0.2955, 0.2327, 0.5908], ["H", "2i", 0.3188, 0.8538, 0.3715], ["H", "2i", 0.3428, 0.8724, 0.909], ["H", "2i", 0.3702, 0.2401, 0.3007], ["H", "2i", 0.3666, 0.7002, 0.2449], ["H", "2i", 0.3828, 0.9358, 0.1622], ["H", "2i", 0.4357, 0.1219, 0.3925], ["H", "2i", 0.4486, 0.473, 0.8794], ["H", "2i", 0.4797, 0.3969, 0.5666], ["Ni", "1a", 0, 0, 0], ["C", "2i", 0.0513, 0.7678, 0.5769], ["C", "2i", 0.0587, 0.8908, 0.7195], ["C", "2i", 0.1065, 0.0383, 0.3028], ["C", "2i", 0.1637, 0.3701, 0.4966], ["C", "2i", 0.1662, 0.7051, -0.0011], ["C", "2i", 0.1947, 0.7669, 0.8765], ["C", "2i", 0.2343, 0.8385, 0.1496], ["C", "2i", 0.259, 0.7613, 0.2622], ["C", "2i", 0.3227, 0.1759, 0.3731], ["C", "2i", 0.326, 0.2972, 0.5157], ["C", "2i", 0.3781, 0.2936, 0.0298], ["O", "2i", 0.3107, 0.1577, 0.0473], ["O", "2i", 0.3427, 0.3121, 0.9106], ["O", "2i", 0.5057, 0.5723, 0.8513]], "relaxed_in": "r²SCAN+rVV10", "starting_structure": "a measured one from the Crystallography Open Database"}, "values": {"band_gap_eV": 4.71, "gap_type": "between opposite spins", "valence_top_at": "zone-boundary point k = (0, 0, 0.5)", "conduction_bottom_at": "zone-boundary point k = (0, 0.5, 0)", "least_direct_gap_eV": 5.11, "least_direct_gap_at": "zone-boundary point k = (0, 0, 0.5)"}, "ground_state": {"method": "r²SCAN+rVV10", "program": "dft", "energy_above_hull_meV_per_atom": 79, "band_gap_eV": 2.51, "magnetic_order": "ferromagnetic", "kind_of_order_is_decided_in_this_method": false}, "notes_on_the_results": {"notes": ["The valence top is in the majority spin, and the conduction bottom in the other.", "The remaining notes are on the crystal's structure and ground state.", "Its volume ends 6% smaller than in the measured structure from which it began. The calculation leaves out thermal and zero-point expansion.", "The magnetic order is undecided, since the lowest states are too close to rank with confidence. The spins lie 7.1 Å or more apart and hardly couple, so they would be paramagnetic at all but the lowest temperatures.", "The gap depends on the order: in r²SCAN+rVV10 and on the same k-points, another state, with opposed spins and no net moment, has a gap that is 0.06 eV wider."]}, "run_times": {"this_property": ["HSE06 single point with band energies (75 atoms, 18 k-points, bands at 6 k-points, spin-polarised): 1.9 min on 32 vCPUs (Intel Xeon)."]}}